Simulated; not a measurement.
{"material": "amorphous Ti₀.₉Nb₀.₁O₂.₀₅ on GaN", "family": "amorphous insulators on GaN and silicon carbide", "design": {"channel": "GaN", "host": "Ti", "guest": "Nb", "share": 0.1, "nitrogen": 0}, "what": "band alignment of amorphous Ti₀.₉Nb₀.₁O₂.₀₅ on GaN(0001)", "method": "The line-up is the mean of 10 stacks in r²SCAN, and the insulator's edges are the median of 6 vibrating cells in dielectric-dependent PBE0. All were quenched with the learned potential PET-MAD. The channel's edges are HSE06's, with spin–orbit coupling. The code is our DFT code, but for the channel's lattice and spin–orbit shift and the permittivity, which are VASP's. The interfaces are abrupt, with no interlayer. A stack has a gap if r²SCAN gives it over 0.3 eV at its one k-point. The others are averaged in, and the barriers are unsound if they are the majority. VASP is version 6.6.1, in our patched build r9 for the channel, and our patched build r10 for the permittivity. Stacks and cells of the glass are tested by their structures, with limits of our own, and those that fail are left out of the means. A stack fails if no chain of bonds leads through its insulator, if it holds a molecule of N₂, or if it partly crystallised. A cell of the glass fails for either of the last two reasons, and also counts as partly crystallised if neighbouring cations' bond-order vectors q₆ overlap by over 0.5 on average. One with a bond between two anions is also run in r²SCAN on 2×2×2 k-points, and fails unless it has a gap of at least 0.5 eV there. Any that fail several tests are counted under only one. The method's own check against measurements was made without these tests. In 1 of the 6 cells of the glass that count, the relaxation stopped with a force of over 0.1 eV/Å left. The largest is 0.52 eV/Å. In 5 of the 6 cells of the glass that count, the conduction edge passes over a different number of empty levels in the snapshot than at rest, so its shift with the vibrations is partly a change of level. PET-MAD gives forces in two ways, as the gradient of its energy and by a quicker direct prediction, which needn't agree with it. The glass alone was quenched with the gradient. The stacks, and the glasses in the method's own check against measurements, were quenched with the direct forces. On average, the middles of the stacks' films are 97% as dense as the glass. The optical permittivity is from r²SCAN in VASP.", "check_against_measurements": {"summary": "Barriers for holes were compared with 18 photoemission values from three groups, mostly of simple oxides on GaN. A change of insulator within one group's values was 0.63 eV off, against 1.03 eV for predicting no change, but among the metal oxides alone it was hardly better than predicting no change. Barriers for electrons failed the same check (1.6 eV off, no better than no change), and oxynitrides, the interface's own dipole and the other properties are unchecked.", "properties": {"barrier for holes": {"bar": "missed, with an error in a change of 0.63 eV, where 0.5 was allowed and predicting no change gives 1.03", "least_change_taken_as_resolved": "0.65 eV"}}, "failed": {"barrier for electrons": "an error in a change of 1.63 eV, against a bar of 0.50 and 1.60 for predicting no change"}}, "known_limit": "Against 12 measured cases on GaN and SiC, ten of this method's conduction edges were within about 0.8 eV, as often high as low. MgO's was about 3 eV too low, and that of an oxide of Al and Ti 1.5 eV too high. So a change in the barrier for electrons between insulators was no better than predicting none.", "caveats": ["By our own rule, a cell is partly crystallised if its cations' strongest Bragg peak is over half a perfect crystal's. Glassy ones have 0.15 to 0.4 of it, and some lie between.", "The hybrid's gaps of these glasses can miss those of real films by about 2 eV either way. Silica's is 9.9 eV against a measured 8.9 (Afanas'ev and Stesmans, 2000), and MgO's barriers on GaN are 2.3 eV for holes and 0.1 for electrons, against a measured 1.2 and 2.8 (Supardan and colleagues, 2019)."], "against_photoemission": "This very pair wasn't compared. In the check's TiO₂ on GaN, the insulator's conduction edge over the channel's valence edge is 0.53 eV above one group's measured value, and the barrier for holes is 0.34 eV above one group's measured value. This design may miss by another amount.", "percent_of_stacks_with_a_gap": 100.0, "channel_gap_ev": 3.154, "values": {"electron_barrier_ev": 0.786, "hole_barrier_ev": 1.136, "insulator_gap_ev": 5.076, "density_g_cm3": 3.21, "optical_permittivity": 4.334}, "standard_errors_of_sampling": {"electron_barrier_ev": 0.079, "hole_barrier_ev": 0.06, "insulator_gap_ev": 0.088, "density_g_cm3": 0.045, "optical_permittivity": 0.074}, "tests_of_the_structures": {"stacks": {"calculated": 10, "passed": 10}, "cells_of_the_glass": {"calculated": 6, "passed": 6}}, "definitions": "The barrier for holes is the channel's valence edge less the insulator's, and that for electrons is the insulator's conduction edge less the channel's. By our own rule, the glass's valence edge passes over one filled level for every 20 anions, which in oxides usually puts it 0.2 to 0.7 eV under the highest, and with nitrogen can put it further. Its conduction edge passes over up to as many empty levels that are spread over fewer than ten atoms.", "run_times": ["r²SCAN and HSE06 on the channel's crystal in our DFT code (4 atoms): 11 s on 16 vCPUs (Intel Xeon).", "melt and quench of the insulator on the channel with PET-MAD, 10 runs (287 atoms): 1,084 to 1,875 s each on 16 vCPUs (AMD EPYC).", "r²SCAN relaxation of the stack in our DFT code, 10 runs (377 atoms): 315 to 702 s each on 16 vCPUs (AMD EPYC, Intel Xeon).", "melt, quench and vibrations of the glass with PET-MAD, on its energy's gradient, 6 runs (107 atoms): 1,930 to 2,002 s each on 4 vCPUs (Intel Xeon).", "r²SCAN relaxation of the glass in our DFT code, 6 runs (107 atoms): 253 to 1,391 s each on 16 vCPUs (AMD EPYC, Intel Xeon).", "levels of the glass in our DFT code, once with HSE06 and twice with dielectric-dependent PBE0, 6 runs (107 atoms): 326 to 643 s each on 16 vCPUs (AMD EPYC, Intel Xeon)."]}